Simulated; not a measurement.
{"material": "amorphous Sb₂₃Si₉Ge₇Se₃₄.₂S₂₆.₈", "family": "chalcogenide glasses", "design": {"Ge": 7, "As": 0, "Sb": 23, "Si": 9, "Ga": 0, "chalcogens": {"Se": 56, "S": 44}}, "nominal_atomic_percent": {"Sb": 23, "Si": 9, "Ge": 7, "Se": 34.16, "S": 26.84}, "method": "A learned potential (a NEP fitted to r²SCAN-D3) cooled 16 melts of about 400 atoms from 1400 K at 0.5 K/ps in LAMMPS. The melts were cooled under 0.1 GPa, which was then released. The densities and neighbours are the potential's, at 300 K, over the 16 that stayed amorphous. The mean coordination counts an atom's neighbours, which lie within 1.18 times the sum of the covalent radii. The neighbours are counted in the same way. The rest are means over small cells, which the potential quenched faster. r²SCAN-D3 in the DFT code relaxed the atoms without spin, in a cell whose volume the potential had set, and HSE06 was run on the result. A gap lies between a cell's highest filled and lowest empty levels at Γ. The gap without tail states leaves about four orbitals per hundred atoms out of each band. The formation energy is from the elements' crystals, with no correction. The quench is many orders of magnitude faster than any real melt's, and the glass has no hydrogen or pores, so a deposited film may be denser or lighter. This composition may crystallise or unmix when it is really melted. In tests r²SCAN-D3 lowered the potential's resting cells by 20 to 75 meV/atom, so the potential's structures are approximate.", "check_against_measurements": {"summary": "This method's density was compared with 44 bulk chalcogenide glasses. It was 5% low on average and 12% low at worst, and a change between any two was off by 4.4% (root mean square). Between like glasses of one series it did no better than keeping the volume of an atom constant. The error follows the composition, for a reason that is unchecked. Ge–As–Se glasses with at most 25% Ge and at least 60% Se were 6 to 10% too light and GeS₂ 12%, while selenides with 33 to 40% Ge were within 2%, glasses with Ga within about 3%, and tellurides 0 to 5% too light. The number density is the same quantity over the known mean mass, so it has the same errors. No deposited film was compared, and nor was any gap, formation energy or coordination number.", "properties": {"density": {"bar": "met", "least_change_taken_as_resolved": "13%"}, "number density": {"bar": "met", "least_change_taken_as_resolved": "13%"}}}, "density_g_per_cm3": {"mean": 3.921, "standard_error": 0.008}, "atoms_per_nm3": {"mean": 33.166, "standard_error": 0.071}, "mean_coordination": {"mean": 2.619, "standard_error": 0.003}, "formation_energy_ev_per_atom": {"mean": -0.294, "standard_error": 0.005}, "r2scan_gap_ev": {"mean": 1.118, "standard_error": 0.115}, "r2scan_gap_without_tail_states_ev": {"mean": 1.954, "standard_error": 0.038}, "hse06_gap_ev": {"mean": 1.498, "standard_error": 0.135}, "hse06_gap_without_tail_states_ev": {"mean": 2.425, "standard_error": 0.043}, "each_glass_density_g_per_cm3": [3.957, 3.863, 3.911, 3.934, 3.94, 3.944, 3.865, 3.957, 3.911, 3.971, 3.954, 3.872, 3.909, 3.907, 3.933, 3.907], "neighbours": {"Ge": {"Ge": {"number": 0.013, "distance_angstrom": 2.518}, "Sb": {"number": 0.094, "distance_angstrom": 2.737}, "Si": {"number": 0.004, "distance_angstrom": 2.721}, "S": {"number": 1.315, "distance_angstrom": 2.266}, "Se": {"number": 2.46, "distance_angstrom": 2.41}}, "Sb": {"Ge": {"number": 0.029, "distance_angstrom": 2.737}, "Sb": {"number": 0.179, "distance_angstrom": 2.963}, "Si": {"number": 0.001, "distance_angstrom": 2.908}, "S": {"number": 0.973, "distance_angstrom": 2.502}, "Se": {"number": 1.882, "distance_angstrom": 2.658}}, "Si": {"Ge": {"number": 0.003, "distance_angstrom": 2.721}, "Sb": {"number": 0.003, "distance_angstrom": 2.908}, "Si": {"number": 0.01, "distance_angstrom": 2.584}, "S": {"number": 2.587, "distance_angstrom": 2.142}, "Se": {"number": 1.413, "distance_angstrom": 2.288}}, "S": {"Ge": {"number": 0.343, "distance_angstrom": 2.266}, "Sb": {"number": 0.834, "distance_angstrom": 2.502}, "Si": {"number": 0.867, "distance_angstrom": 2.142}}, "Se": {"Ge": {"number": 0.504, "distance_angstrom": 2.41}, "Sb": {"number": 1.268, "distance_angstrom": 2.658}, "Si": {"number": 0.372, "distance_angstrom": 2.288}}}, "small_cells": {"asked": 6, "relaxed": 6, "with_hse06": 6, "whose_relaxation_ended_early": 0, "with_crystalline_order": 0}, "run_times": ["a learned potential's quench at 0.5 K/ps in LAMMPS, 4 melts to a run, 4 runs (399 to 401 atoms): 4,468 to 4,706 s each on 4 vCPUs (Intel Xeon).", "a learned potential's quench of 6 small cells in LAMMPS (79 atoms): 231 s on 4 vCPUs (AMD EPYC).", "r²SCAN-D3 relaxation, 6 runs (77 to 79 atoms): 190 to 430 s each on 16 vCPUs (AMD EPYC, Intel Xeon).", "r²SCAN-D3 single point, 6 runs (77 to 79 atoms): 10 to 22 s each on 16 vCPUs (AMD EPYC, Intel Xeon).", "HSE06 single point, 6 runs (77 to 79 atoms): 26 to 43 s each on 16 vCPUs (AMD EPYC, Intel Xeon)."]}